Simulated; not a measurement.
{"material": "amorphous Hf₅₉Al₄₁ oxide", "family": "amorphous high-κ oxides", "design": {"base": "Al", "second": "Hf", "second_percent": 59, "third": null, "third_percent": 0, "fourth": null, "fourth_percent": 0, "nitrogen": 0}, "nominal_atomic_percent": {"Al": 14.67, "Hf": 21.11, "O": 64.22}, "method": "One cell of this glass, which learned potentials quenched from the melt and DFT then relaxed. One cell's values scatter about the glass's. Springs kept the hot anions from pairing. So fast a quench leaves more disorder than a real glass has, and the composition may really crystallise or unmix. VASP then calculated the cells in r²SCAN+rVV10 at one k-point, without spin. A cell counts as relaxed if no force is over 0.15 eV/Å. A learned potential proposes how the ions follow a strain or a field, and directions in which it slides are pinned. That can leave one cell's modulus a fifth too high. The moduli are Voigt's averages, an upper bound. Neighbours are counted within 1.32 times the cation's usual distance to its three nearest anions, and their means are over the cations. The mean bond length averages each kind of bond's median. The formation energy is from the elements' crystals and molecules, whose runs had their own cutoff and k-meshes, with no correction. The electrons' responses are plain r²SCAN's. The spectrum is of independent electrons on a finer mesh, with the empty bands raised by HSE06's shift. Tauc's line is fitted where α is 30,000 to 200,000 per cm, and no gap is given where it ends well below the cells' lowest transitions. The index is at 633 nm, from ε∞ in a finite field, with that spectrum's dispersion.", "check_against_measurements": {"summary": "Against measurements on dense films and bulk glasses of oxides and oxynitrides, this method's mean error, and its root-mean-square error in a change, were: density 1% low and 5% (45 cases); Young's modulus 18% low and 21% (29 cases); index 1% high and 3% (34 cases); dielectric constant κ 3% low and 37% (76 cases); Tauc gap 13% low and 23% (31 cases, and 1 with no value). Over amorphous materials of all sorts, they were 1% high and 2% for 50 bond lengths, and 1% high and 13% for 53 coordination numbers. No formation energy or thermal conductivity was compared.", "properties": {"density": {"bar": "met", "least_change_taken_as_resolved": "12%"}, "Young's modulus": {"bar": "missed, with an error in a change of 21% (23% among films), against a bar of 11% and 64% for predicting no change", "least_change_taken_as_resolved": "26%"}, "refractive index": {"bar": "missed, with an error in a change of 4.1% among films, against a bar of 3.5% and 19% for predicting no change", "least_change_taken_as_resolved": "7%"}, "dielectric constant κ": {"bar": "missed, with an error in a change of 37% (45% among films), against a bar of 15% and 90% for predicting no change", "least_change_taken_as_resolved": "57%"}, "Tauc gap": {"bar": "missed, with an error in a change of 23%, against a bar of 9% and 39% for predicting no change", "least_change_taken_as_resolved": "26%"}, "mean bond length": {"bar": "missed, with an error in a change of 2.7% among films, against a bar of 2% and 22% for predicting no change", "least_change_taken_as_resolved": "4%"}, "mean coordination number": {"bar": "missed, with an error in a change of 13% (15% among films), against a bar of 10% and 69% for predicting no change", "least_change_taken_as_resolved": "17%"}}}, "atoms_in_the_cell": {"Al": 14, "Hf": 21, "O": 63}, "density_g_per_cm3": 7.965, "youngs_modulus_gpa": 152.431, "mean_coordination": 6.2, "mean_bond_length_angstrom": 2.052, "formation_energy_ev_per_atom": -3.543, "static_dielectric_constant": 17.875, "refractive_index": 2.012, "tauc_gap_ev": 5.555, "bulk_modulus_gpa": 149.418, "shear_modulus_gpa": 57.306, "electronic_dielectric_constant": 3.948, "hse06_gap_between_levels_at_gamma_ev": 5.494, "failures": [], "structure_from_the_learned_potential": {"cubic_cell_side_angstrom": 10.243, "positions_angstrom": {"Al": [[6.931, 7.484, 9.447], [8.991, 1.668, 2.611], [1.605, 1.261, 3.208], [1.758, 7.953, 7.525], [3.184, 4.395, 10.117], [6.72, 9.942, 7.627], [0.637, 5.056, 9.191], [4.268, 6.908, 10.093], [0.853, 7.093, 2.4], [2.015, 6.212, 4.77], [3.683, 5.37, 2.754], [0.011, 5.212, 6.694], [1.381, 7.561, 10.19], [9.984, 10.023, 7.989]], "Hf": [[8.328, 5.111, 4.251], [6.945, 0.535, 0.847], [8.211, 2.141, 5.63], [7.819, 4.444, 1.095], [0.994, 2.602, 5.64], [3.968, 9.622, 9.081], [3.85, 1.945, 1.143], [0.745, 3.962, 1.985], [8.176, 7.929, 1.962], [8.887, 2.582, 9.009], [6.549, 9.876, 4.34], [3.695, 0.668, 5.948], [3.397, 4.798, 6.753], [5.259, 7.121, 4.969], [6.5, 5.224, 7.572], [5.744, 2.389, 8.627], [8.351, 7.782, 6.381], [0.327, 9.464, 4.675], [3.917, 8.957, 2.428], [5.764, 2.936, 3.536], [0.615, 10.131, 0.759]], "O": [[7.287, 1.038, 8.975], [8.387, 9.252, 7.799], [4.581, 8.461, 0.576], [6.994, 3.643, 4.991], [5.04, 1.432, 4.696], [0.969, 9.881, 2.817], [2.216, 8.045, 1.503], [10.123, 8.111, 1.152], [10.16, 3.945, 7.974], [4.951, 0.753, 7.594], [0.364, 8.856, 6.637], [9.951, 0.882, 9.462], [3.808, 5.629, 0.932], [8.642, 9.076, 4.679], [0.799, 8.904, 9.133], [6.449, 8.539, 6.062], [4.405, 3.23, 9.817], [1.184, 7.676, 4.092], [8.206, 2.186, 0.908], [1.81, 5.555, 2.979], [5.831, 2.161, 1.7], [2.559, 0.371, 0.151], [9.379, 6.276, 2.772], [7.442, 1.499, 3.668], [2.896, 7.553, 9.103], [7.586, 3.097, 7.416], [5.052, 3.749, 7.314], [2.214, 3.282, 0.806], [1.503, 4.727, 5.806], [0.502, 6.438, 8.023], [7.378, 8.807, 0.317], [2.541, 6.92, 6.305], [0.449, 1.779, 1.806], [1.848, 0.675, 5.027], [2.444, 4.766, 8.599], [6.807, 7.774, 3.524], [7.706, 6.416, 0.63], [9.868, 1.42, 6.967], [1.541, 2.986, 3.706], [5.056, 0.818, 10.097], [9.828, 1.377, 4.338], [4.073, 3.627, 2.665], [2.863, 2.559, 6.443], [2.889, 9.5, 7.331], [9.499, 3.856, 5.486], [1.126, 5.872, 0.467], [5.787, 8.758, 8.585], [3.776, 5.369, 4.686], [3.248, 0.769, 2.675], [8.668, 10.151, 1.97], [7.06, 6.087, 5.618], [7.845, 6.681, 8.078], [4.477, 9.13, 4.633], [5.792, 9.891, 2.396], [4.244, 7.072, 3.107], [6.752, 4.768, 2.774], [4.907, 6.199, 6.813], [7.083, 0.643, 6.148], [9.732, 4.085, 0.159], [5.627, 6.208, 9.262], [9.531, 6.343, 5.554], [9.1, 3.634, 2.783], [7.063, 3.886, 9.549]]}}, "structure_relaxed_by_dft": {"cubic_cell_side_angstrom": 10.229, "positions_angstrom": {"Al": [[6.929, 7.466, 9.448], [8.974, 1.672, 2.606], [1.605, 1.27, 3.205], [1.767, 7.942, 7.505], [3.185, 4.383, 10.1], [6.706, 9.919, 7.611], [0.633, 5.04, 9.178], [4.26, 6.899, 10.081], [0.854, 7.077, 2.384], [2.01, 6.211, 4.755], [3.686, 5.36, 2.754], [0.016, 5.213, 6.681], [1.37, 7.544, 10.16], [9.976, 10.013, 7.98]], "Hf": [[8.306, 5.108, 4.251], [6.939, 0.527, 0.839], [8.201, 2.139, 5.615], [7.789, 4.422, 1.094], [0.993, 2.612, 5.637], [3.973, 9.604, 9.074], [3.85, 1.944, 1.134], [0.74, 3.964, 1.978], [8.164, 7.912, 1.97], [8.876, 2.574, 8.996], [6.534, 9.87, 4.338], [3.681, 0.663, 5.944], [3.403, 4.791, 6.737], [5.237, 7.119, 4.973], [6.5, 5.217, 7.564], [5.739, 2.384, 8.602], [8.34, 7.777, 6.368], [0.319, 9.464, 4.663], [3.897, 8.957, 2.427], [5.745, 2.931, 3.539], [0.621, 10.113, 0.763]], "O": [[7.282, 1.029, 8.96], [8.382, 9.24, 7.786], [4.577, 8.449, 0.578], [6.979, 3.645, 4.989], [5.046, 1.416, 4.7], [0.987, 9.869, 2.809], [2.206, 8.045, 1.476], [10.099, 8.096, 1.154], [10.153, 3.935, 7.951], [4.949, 0.73, 7.579], [0.364, 8.84, 6.619], [9.94, 0.886, 9.451], [3.783, 5.626, 0.934], [8.617, 9.066, 4.662], [0.794, 8.896, 9.119], [6.431, 8.54, 6.062], [4.407, 3.226, 9.805], [1.174, 7.67, 4.076], [8.194, 2.184, 0.906], [1.815, 5.548, 2.975], [5.831, 2.142, 1.711], [2.571, 0.376, 0.153], [9.371, 6.248, 2.762], [7.433, 1.509, 3.671], [2.895, 7.544, 9.081], [7.574, 3.093, 7.405], [5.049, 3.745, 7.301], [2.205, 3.278, 0.797], [1.506, 4.727, 5.79], [0.517, 6.432, 8.01], [7.383, 8.789, 0.321], [2.558, 6.916, 6.279], [0.446, 1.778, 1.804], [1.841, 0.681, 5.018], [2.44, 4.757, 8.587], [6.792, 7.74, 3.532], [7.69, 6.398, 0.64], [9.856, 1.415, 6.957], [1.534, 2.994, 3.698], [5.058, 0.82, 10.08], [9.815, 1.373, 4.327], [4.061, 3.617, 2.646], [2.866, 2.561, 6.43], [2.871, 9.492, 7.324], [9.483, 3.856, 5.48], [1.106, 5.861, 0.475], [5.787, 8.733, 8.583], [3.796, 5.339, 4.677], [3.249, 0.785, 2.679], [8.649, 10.138, 1.982], [7.053, 6.087, 5.628], [7.842, 6.674, 8.075], [4.456, 9.122, 4.628], [5.78, 9.865, 2.397], [4.219, 7.07, 3.11], [6.726, 4.757, 2.771], [4.905, 6.194, 6.818], [7.084, 0.645, 6.149], [9.712, 4.077, 0.149], [5.621, 6.19, 9.261], [9.524, 6.339, 5.539], [9.078, 3.625, 2.779], [7.045, 3.866, 9.531]]}}, "run_times": ["melt and quench on the learned potential PET-MAD-S 1.6 (with VASP's single points, to correct its pressure), 4 runs (98 atoms): 2,858 to 3,148 s each on 4 vCPUs (Intel Xeon).", "r²SCAN+rVV10 relaxation in VASP, 6 runs (98 to 103 atoms): 214 to 661 s each on 16 vCPUs (AMD EPYC, Intel Xeon).", "r²SCAN response to a field in VASP, 4 runs (98 to 103 atoms): 679 to 1,653 s each on 16 vCPUs (AMD EPYC).", "r²SCAN+rVV10 force constants in VASP, 4 runs (98 to 103 atoms): 515 to 835 s each on 16 vCPUs (AMD EPYC, Intel Xeon).", "r²SCAN+rVV10 elastic constants in VASP, 6 runs (98 to 103 atoms): 695 to 1,142 s each on 16 vCPUs (AMD EPYC, Intel Xeon).", "HSE06 levels in VASP, 4 runs (98 to 103 atoms): 125 to 181 s each on 16 vCPUs (AMD EPYC, Intel Xeon).", "r²SCAN optical spectrum in VASP, 4 runs (98 to 103 atoms): 430 to 606 s each on 16 vCPUs (AMD EPYC).", "melt and quench on the learned potential PET-MAD-S 1.6, 2 runs (103 atoms): 4,311 to 4,903 s each on 4 vCPUs (Intel Xeon)."]}